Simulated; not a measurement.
{"formula": "Ta4AlC3", "space_group": "P6_3/mmc", "property": "the elastic constants, and the bulk, shear and Young's moduli", "method": {"name": "small strains, starting from the crystal as relaxed in revPBE+D3", "program": "our DFT code", "run_in": "revPBE+D3", "as_run": ["Our DFT code strained the relaxed crystal, in revPBE+D3."], "in_general": "The cell is strained slightly along each independent direction, its atoms are relaxed, and the elastic constants are read from the stresses, in the ground state's own method and magnetic order. The moduli are Hill's means for a dense polycrystal at 0 K. They say how a perfect crystal gives at first, and nothing of when it yields or breaks. Our DFT code, VASP or ABINIT gives the forces and stresses, and our own scripts fit the constants to them. Outside our DFT code they also relax the atoms, and they correct VASP's stress for its cutoff.", "caveats": ["Two forms have this group. This is β, with some Ta in trigonal prisms of C, and α is calculated apart."]}, "notes": ["Our DFT code strained the relaxed crystal, in revPBE+D3."], "values": {"bulk_modulus_in_GPa": 258, "shear_modulus_in_GPa": 166, "Young's_modulus_in_GPa": 410}, "structure": {"cell": {"a": 3.066, "c": 24.395}, "sites": [["Ta", "4f", "1/3", "2/3", 0.0548], ["Ta", "4f", "1/3", "2/3", 0.6601], ["Al", "2c", "1/3", "2/3", 0.25], ["C", "2a", 0, 0, 0], ["C", "4e", 0, 0, 0.1104]], "relaxed_in": "revPBE+D3", "starting_structure": "a calculated one from the Materials Project"}, "notes_on_the_results": {"notes": ["Elastic constants in GPa (atoms relaxed under strains of about 2%, x along a and y in the plane of a and b): C₁₁ = 492, C₁₂ = 138, C₁₃ = 153, C₃₃ = 454, C₄₄ = 162.", "A polycrystal, by Hill's mean: bulk modulus 258 GPa, shear modulus 166 GPa, Young's modulus 410 GPa, Poisson's ratio 0.24."]}, "run_times": {"this_calculation": ["Our DFT code, revPBE+D3 relaxation in a fixed cell for the elastic constants, 4 runs (16 atoms, 1,452 k-points): from 16 s (5 steps) to 57 s (6 steps) on 16 vCPUs (AMD EPYC), summing to 2.6 min."]}}